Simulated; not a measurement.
{"formula": "Hg2BrF", "space_group": "Cm", "property": "Bader charges", "method": {"name": "r²SCAN+rVV10, with Bader's analysis of the density", "program": "our DFT code", "known_error": "In our tests on over 100 crystals, our DFT code's and VASP's mean charges of an element differed by 0.01 e in the median, and by about 0.3 e at most, in perchlorates, where our DFT code's match a calculation with all the electrons."}, "notes": ["A Bader charge is not an oxidation state: in a salt it's usually smaller, and in an alloy it also counts how the atoms share the space.", "Our own script averages the atoms' charges, and gives any maximum of the density on a bond between two like atoms of a non-metal or metalloid to those atoms.", "The values leave out spin–orbit coupling.", "The remaining notes are on the crystal's structure and ground state.", "The gap of a halide in r²SCAN+rVV10 is typically 25 to 35% too narrow, by our tests."], "caution": "The crystal's structure or ground state is in some doubt; see the notes after the results.", "values": {"mean_charges_e": {"Hg": 0.57, "Br": -0.42, "F": -0.72}, "mean_basin_volumes_Å3": {"Hg": 27.8, "Br": 31.8, "F": 16.5}}, "structure": {"cell": {"a": 11.509, "b": 4.071, "c": 4.58, "beta": 104.28}, "sites": [["Hg", "2a", 0, 0, 0], ["Hg", "2a", 0.229, 0, 0.1576], ["Br", "2a", 0.4481, 0, 0.4784], ["F", "2a", 0.8079, 0, 0.915]], "relaxed_in": "r²SCAN+rVV10", "starting_structure": "a calculated one from the Alexandria database"}, "ground_state": {"method": "r²SCAN+rVV10", "program": "our DFT code", "energy_above_hull_meV_per_atom": 74, "magnetic_order": "none"}, "notes_on_the_results": {"notes": ["The remaining notes are on the crystal's structure and ground state.", "Another structure of this formula, one from Alexandria in space group Cm too but with its atoms arranged differently, lies 15 meV per atom below the crystal."]}, "run_times": {"this_property": ["Our DFT code, r²SCAN+rVV10 single point with Bader charges (4 atoms, 360 k-points): 21 s on 4 vCPUs (Intel Xeon)."]}}